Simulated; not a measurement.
{"formula": "C12H8CdN10S2", "space_group": "Aea2", "property": "spin–orbit splittings at the band edges", "method": {"name": "r²SCAN with spin–orbit coupling", "program": "dft", "known_error": "In our tests on 11 semiconductors with no atom heavier than tellurium, r²SCAN's split-off energies were typically 5% under the measured ones (in Carrier and Wei, arXiv:cond-mat/0403409), while its gaps are usually too narrow, and its spin splittings have had only one test against measurement (Sakano et al., arXiv:1205.3005)."}, "notes": ["The bands, and so the gap, were made self-consistent with spin–orbit coupling, with no atom moved.", "Coordinates of k are in the reciprocal axes of the conventional cell.", "The remaining notes are on the crystal's structure and ground state.", "The gap in r²SCAN+rVV10 is typically 20 to 30% too narrow, by our tests."], "values": {"r²SCAN_gap_without_the_coupling_eV": 2.44, "r²SCAN_gap_with_the_coupling_eV": 2.43, "valence_top_at": "near k = (0.5, 0.11, 0.11)", "conduction_bottom_at": "zone-boundary point k = (0, 1, 0)", "valence_spin_splitting_meV": 2, "conduction_spin_splitting_meV": 0, "conduction_spin_splitting_coefficient_α_eV_Å": "under 0.05"}, "structure": {"cell": {"a": 8.425, "b": 18.765, "c": 10.245}, "sites": [["Cd", "4a", 0, 0, -0.0037], ["C", "8b", 0.1179, 0.178, 0.165], ["C", "8b", 0.1682, 0.2403, 0.221], ["C", "8b", 0.191, 0.3987, 0.0097], ["C", "8b", 0.2031, 0.1186, 0.8096], ["C", "8b", 0.2178, 0.2379, 0.8209], ["C", "8b", 0.2498, 0.0123, 0.752], ["N", "8b", 0.1533, 0.1782, 0.8653], ["N", "8b", 0.1562, 0.0497, 0.1739], ["N", "8b", 0.1625, 0.0509, 0.8355], ["N", "8b", 0.1696, 0.4065, 0.5093], ["N", "8b", 0.1853, 0.1178, 0.2107], ["H", "8b", 0.0307, 0.1724, 0.0881], ["H", "8b", 0.1183, 0.2904, 0.1885], ["H", "8b", 0.1771, 0.2867, 0.8668], ["H", "8b", 0.2455, 0.4549, 0.2471], ["S", "8b", 0.0015, 0.3862, 0.0109]], "relaxed_in": "r²SCAN+rVV10", "starting_structure": "a measured one from the Crystallography Open Database"}, "ground_state": {"method": "r²SCAN+rVV10", "program": "dft", "energy_above_hull_meV_per_atom": 256, "magnetic_order": "none"}, "notes_on_the_results": {"notes": ["Without the coupling, neither edge is a threefold level that lies clear of the other bands, so no split-off energy is given.", "Spins at the valence edge: the band's two branches lie 1.8 meV apart. The edge lies 0.078 Å⁻¹ from the zone-boundary point k = (0.5, 0, 0), where time reversal makes them meet, and under 1 meV higher than the band there. At that point the level is fourfold, or nearly, so no one linear coefficient describes it.", "Spins at the conduction edge: the band's two branches lie within 1 meV of each other. Near the zone-boundary point k = (0, 1, 0) they have no splitting that is linear in k, or one with a coefficient under 0.05 eV Å."]}, "run_times": {"this_property": ["r²SCAN single point, 2 runs (66 atoms): 12 s (16 k-points) and 30 s (48 k-points) on 16 vCPUs (AMD EPYC).", "r²SCAN single point with band energies, 3 runs (66 atoms, 16 k-points): from 25 s (bands at 9 k-points) to 35 s (bands at 36 k-points) on 16 vCPUs (AMD EPYC), summing to 91 s.", "r²SCAN+SOC single point with band energies (66 atoms, 16 k-points, with a search for the band edges over many further k-points): 4.2 min on 16 vCPUs (AMD EPYC).", "Together these used 1.7 vCPU-hours."]}}